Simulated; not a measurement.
{"material": "amorphous SiO₂/largely crystalline HfO₂ with an oxide layer of 75% Lu and 25% La", "family": "dipole layers between amorphous silica and largely crystalline hafnia", "design": {"dopant": "La", "codopant": "Lu", "share": 75}, "added_cations_1e14_per_cm2": {"La": 1.81, "Lu": 5.44}, "method": "Learned potentials made this structure. NEP89 quenched the two films, and PET-MAD relaxed them, and then, with every mass set to 25 u, melted the middle of the stack at 5000 K, held it at 3200 K for 4.5 ps, cooled it to 1400 K in 9 ps and then to 100 K, and relaxed it. r²SCAN at 500 eV (PAW, Γ point, dipole correction) then relaxed it for up to 12 steps, towards 0.12 eV/Å. Atoms tagged 0 stayed where the potentials put them, and those tagged 2 moved as one body. The undoped stacks' and crystalline oxides' values were calculated beforehand in the DFT code, with the same PAW files. A threshold shift is the vacuum step of a blank, which is the same stack with a layer of HfO₂, less this stack's.", "check_against_measurements": "This method missed its check: for six elements, differences between mean shifts were 0.32 V off, where 0.25 was allowed and predicting no change gives 0.44. That supports a large change's direction, and not its size. The other quantities are unchecked. No measured shift was compared for Lu.", "limits": "There is no silicon channel, gate metal or fixed charge, and the layer was put at the interface by hand. The potentials have no explicit long-range electrostatics. PET-MAD's energies favour large dipoles more than r²SCAN's do, so it probably exaggerates differences between layers. The slab's free faces can set its gap. The melt's height is fixed by an assumed volume for each oxide, which the added thickness mostly repeats.", "note": "This is one small glass. Its step scatters from glass to glass by 0.6 to 1.2 V, depending on the layer, so only the mean of many is a prediction. A state's shares are as the DFT code divides it among the atoms, and another division would give other shares.", "zero_of_the_shifts": "The blank only adds HfO₂ to HfO₂, which should shift nothing, yet its vacuum step lies 0.26 ± 0.05 V from that of the stack with no layer, for an unknown cause. So the zero of these shifts is unsure by about that much, and those from the blank were mostly more negative than the measured ones.", "threshold_shift_of_all_cells_V": {"mean": -0.294, "standard_error": 0.073, "cells": 128, "mean_from_the_stack_with_no_layer": -0.029}, "r2SCAN": {"vacuum_step_hafnia_less_silica_eV": 0.867, "slab_gap_eV": 2.697, "highest_filled_state_shares": {"O": 0.95, "Si": 0.0, "Hf": 0.05, "Lu": 0.0, "La": 0.0}, "lowest_empty_state_shares": {"O": 0.56, "Si": 0.42, "Hf": 0.0, "Lu": 0.01, "La": 0.0}, "threshold_shift_V": -2.658, "largest_force_left_eV_per_angstrom": 1.783, "dopants": {"La": {"effective_coordination_number": 5.77, "oxygen_bond_angstrom": 2.423, "share_of_its_oxygens_on_Si": 0.36, "share_of_its_oxygens_on_Hf": 0.55}, "Lu": {"effective_coordination_number": 5.43, "oxygen_bond_angstrom": 2.239, "share_of_its_oxygens_on_Si": 0.5, "share_of_its_oxygens_on_Hf": 0.57}}, "Si_O_Si_bridges": 40, "oxygens_on_one_Si": 15, "O_O_bonds": 0}, "structure_from_the_learned_potentials": {"cell_angstrom": [10.5, 10.5, 29.0], "elements": "O O Si O Si O Si O O O O Si O Si O O Si O O O O O O Si O O O O Si O O O Si Si Si O O Si O O Si O Si O O Si Si O O Si O Si Si O Si Si O O O O O O O O O O O Si O O Si Si Hf O O Hf O Hf Hf O O O O O O Hf O Hf O O O O O Hf Hf O Hf Hf O O Hf Hf O O Hf Hf Hf O O Hf O Hf O O O O O O Hf Hf O O O Hf O Hf O O O O O O O O O O O O Hf O O O Hf Hf O Lu O O Lu O O O O Lu Lu O O Lu La La Lu O O O", "tags": "11100011000100101010111111001111011110100100110001010000101110011011010122222211221222221121222212211121121121211122221212121121112111112112112111111111111111111111", "positions_angstrom": [[7.607, 2.918, 10.453], [3.857, 5.72, 9.804], [0.31, 5.239, 12.059], [10.055, 2.446, 8.958], [4.059, 4.326, 6.008], [10.076, 6.903, 7.8], [10.136, 4.281, 14.876], [10.42, 10.307, 13.51], [9.13, 8.247, 5.921], [6.52, 6.773, 7.763], [8.006, 0.011, 5.853], [7.418, 8.654, 14.88], [5.602, 4.932, 5.942], [1.937, 6.441, 5.7], [0.766, 7.669, 9.723], [5.473, 0.71, 6.59], [5.215, 6.282, 10.604], [7.048, 4.171, 7.995], [8.121, 9.705, 15.947], [9.766, 10.467, 7.706], [8.942, 0.631, 10.258], [5.633, 7.741, 9.933], [2.018, 9.295, 12.245], [2.771, 1.768, 9.342], [0.216, 3.728, 11.229], [9.802, 6.209, 11.242], [3.003, 5.303, 5.162], [2.064, 6.485, 7.325], [0.482, 8.933, 12.847], [8.974, 1.822, 12.59], [1.37, 4.489, 9.046], [4.897, 6.442, 12.17], [3.913, 1.186, 6.434], [9.737, 7.62, 10.445], [7.531, 4.268, 9.562], [7.107, 9.534, 13.523], [1.839, 5.589, 12.161], [9.46, 9.825, 6.216], [6.503, 5.274, 10.339], [7.665, 1.368, 8.048], [1.809, 9.397, 5.957], [8.301, 7.843, 9.626], [6.841, 5.403, 6.939], [6.835, 9.361, 7.966], [9.942, 8.727, 11.604], [10.437, 3.879, 9.601], [6.793, 7.977, 8.822], [0.389, 10.054, 5.432], [3.007, 0.001, 5.725], [6.102, 0.233, 13.01], [3.948, 2.685, 5.716], [3.035, 4.588, 9.011], [1.074, 7.456, 8.16], [0.328, 6.162, 5.395], [9.141, 1.09, 8.722], [9.542, 6.713, 6.273], [3.251, 8.919, 14.389], [3.537, 4.511, 7.489], [3.481, 3.142, 9.706], [1.8, 1.144, 10.359], [9.095, 4.748, 9.351], [3.166, 1.264, 7.88], [1.465, 8.93, 7.52], [2.356, 1.022, 13.574], [8.443, 7.425, 14.722], [2.218, 7.992, 5.195], [8.616, 4.439, 15.421], [8.046, 1.568, 11.301], [8.254, 5.712, 6.16], [4.572, 10.294, 12.663], [6.946, 0.243, 7.096], [3.076, 10.103, 13.307], [9.623, 8.908, 23.401], [2.62, 2.411, 21.832], [7.868, 4.815, 23.827], [7.872, 1.001, 22.312], [9.618, 2.413, 21.829], [4.37, 1.001, 22.315], [0.99, 10.117, 17.977], [2.968, 9.185, 18.57], [2.62, 7.659, 21.816], [0.871, 10.053, 23.833], [2.454, 1.108, 17.972], [7.874, 10.057, 23.833], [9.622, 5.132, 22.013], [6.122, 8.91, 23.405], [6.12, 10.386, 22.023], [0.873, 6.246, 22.295], [6.243, 1.413, 14.089], [0.97, 1.14, 20.166], [4.368, 10.056, 23.838], [0.62, 5.077, 15.909], [9.626, 7.659, 21.813], [2.622, 3.664, 23.414], [6.121, 3.668, 23.409], [7.869, 2.371, 23.785], [2.455, 7.565, 19.664], [9.62, 3.665, 23.411], [9.623, 10.386, 22.017], [9.566, 0.485, 18.514], [6.155, 7.325, 19.332], [5.3, 2.004, 15.785], [4.373, 2.369, 23.789], [4.216, 1.171, 20.179], [5.962, 2.503, 19.744], [0.872, 1.0, 22.311], [7.811, 10.316, 17.912], [0.896, 3.675, 19.873], [0.871, 7.61, 23.771], [9.554, 7.444, 19.623], [0.872, 4.809, 23.829], [9.816, 2.233, 19.708], [0.836, 6.277, 20.116], [6.787, 3.989, 18.739], [6.121, 5.132, 22.007], [7.874, 7.617, 23.767], [6.117, 2.412, 21.828], [2.623, 5.129, 22.015], [2.598, 2.543, 19.622], [7.872, 6.25, 22.293], [5.641, 6.336, 17.72], [4.373, 4.813, 23.829], [7.854, 6.406, 20.177], [2.621, 8.908, 23.403], [9.672, 3.515, 18.05], [7.849, 3.629, 17.115], [0.867, 2.366, 23.786], [4.212, 3.798, 19.806], [6.348, 0.711, 18.807], [1.064, 8.624, 16.688], [6.123, 7.662, 21.815], [3.689, 2.83, 15.24], [7.74, 1.737, 16.58], [8.076, 8.595, 18.858], [4.344, 6.83, 20.145], [9.9, 6.454, 17.884], [4.375, 7.616, 23.767], [4.657, 0.131, 16.319], [4.416, 0.183, 18.311], [2.621, 10.384, 22.02], [7.927, 1.81, 20.246], [0.609, 8.762, 19.506], [4.372, 6.248, 22.294], [0.84, 5.001, 18.298], [4.846, 2.327, 17.817], [1.888, 2.261, 16.069], [6.052, 4.006, 16.061], [6.037, 7.96, 15.315], [0.678, 1.562, 12.358], [0.166, 2.752, 14.596], [2.545, 6.272, 18.093], [6.683, 0.761, 11.586], [3.979, 6.194, 14.926], [9.253, 0.949, 14.976], [2.996, 6.986, 13.233], [0.37, 0.731, 16.296], [0.758, 7.662, 13.798], [10.352, 7.216, 15.773], [3.952, 8.034, 16.448], [6.164, 5.765, 14.514], [4.434, 4.56, 17.783], [5.533, 8.937, 18.309], [2.298, 3.655, 17.728], [10.057, 5.011, 13.449]]}, "structure_after_r2SCAN": {"cell_angstrom": [10.5, 10.5, 29.0], "elements": "O O Si O Si O Si O O O O Si O Si O O Si O O O O O O Si O O O O Si O O O Si Si Si O O Si O O Si O Si O O Si Si O O Si O Si Si O Si Si O O O O O O O O O O O Si O O Si Si Hf O O Hf O Hf Hf O O O O O O Hf O Hf O O O O O Hf Hf O Hf Hf O O Hf Hf O O Hf Hf Hf O O Hf O Hf O O O O O O Hf Hf O O O Hf O Hf O O O O O O O O O O O O Hf O O O Hf Hf O Lu O O Lu O O O O Lu Lu O O Lu La La Lu O O O", "tags": "11100011000100101010111111001111011110100100110001010000101110011011010122222211221222221121222212211121121121211122221212121121112111112112112111111111111111111111", "positions_angstrom": [[7.56, 2.949, 10.42], [3.827, 5.766, 9.739], [0.103, 5.251, 12.007], [10.055, 2.446, 8.958], [4.059, 4.326, 6.008], [10.076, 6.903, 7.8], [10.004, 4.129, 14.641], [10.15, 10.359, 13.539], [9.13, 8.247, 5.921], [6.52, 6.773, 7.763], [8.006, 0.011, 5.853], [7.121, 8.668, 14.676], [5.602, 4.932, 5.942], [1.937, 6.441, 5.7], [0.738, 7.701, 9.716], [5.473, 0.71, 6.59], [5.177, 6.297, 10.558], [7.048, 4.171, 7.995], [7.755, 9.791, 15.683], [9.766, 10.467, 7.706], [8.892, 0.649, 10.248], [5.615, 7.757, 9.916], [1.708, 9.634, 12.151], [2.786, 1.796, 9.347], [0.036, 3.745, 11.212], [9.669, 6.253, 11.155], [3.003, 5.303, 5.162], [2.064, 6.485, 7.325], [0.268, 9.067, 12.802], [8.785, 1.841, 12.572], [1.367, 4.462, 9.054], [4.762, 6.428, 12.1], [3.913, 1.186, 6.434], [9.682, 7.673, 10.403], [7.522, 4.298, 9.553], [6.779, 9.398, 13.236], [1.644, 5.561, 12.042], [9.46, 9.825, 6.216], [6.479, 5.308, 10.312], [7.665, 1.368, 8.048], [1.809, 9.397, 5.957], [8.28, 7.869, 9.551], [6.841, 5.403, 6.939], [6.835, 9.361, 7.966], [9.785, 8.808, 11.526], [10.405, 3.879, 9.586], [6.793, 7.977, 8.822], [0.389, 10.054, 5.432], [3.007, 0.001, 5.725], [5.899, 0.209, 12.798], [3.948, 2.685, 5.716], [3.024, 4.58, 9.01], [1.074, 7.456, 8.16], [0.328, 6.162, 5.395], [9.141, 1.09, 8.722], [9.542, 6.713, 6.273], [3.138, 8.834, 14.081], [3.537, 4.511, 7.489], [3.544, 3.156, 9.672], [1.776, 1.28, 10.379], [9.079, 4.756, 9.274], [3.166, 1.264, 7.88], [1.465, 8.93, 7.52], [2.277, 1.008, 13.762], [8.13, 7.402, 14.565], [2.218, 7.992, 5.195], [8.54, 3.612, 15.107], [7.939, 1.574, 11.246], [8.254, 5.712, 6.16], [4.334, 10.429, 12.418], [6.946, 0.243, 7.096], [2.92, 10.144, 13.198], [9.148, 8.936, 23.146], [2.144, 2.439, 21.578], [7.393, 4.843, 23.573], [7.396, 1.028, 22.058], [9.142, 2.441, 21.575], [3.895, 1.028, 22.061], [0.512, 10.236, 17.823], [2.534, 9.199, 18.354], [2.144, 7.686, 21.561], [0.396, 10.08, 23.578], [2.085, 1.112, 17.78], [7.399, 10.085, 23.579], [9.146, 5.159, 21.758], [5.646, 8.937, 23.15], [5.644, 10.413, 21.769], [0.397, 6.274, 22.041], [6.089, 1.312, 13.954], [0.515, 1.139, 19.888], [3.892, 10.084, 23.584], [0.228, 5.068, 15.738], [9.151, 7.687, 21.558], [2.146, 3.692, 23.159], [5.645, 3.695, 23.154], [7.393, 2.399, 23.53], [1.982, 7.587, 19.415], [9.144, 3.693, 23.157], [9.147, 10.413, 21.763], [9.043, 0.468, 18.355], [5.696, 7.299, 19.086], [5.044, 1.982, 15.59], [3.897, 2.397, 23.534], [3.753, 1.215, 19.937], [5.533, 2.551, 19.49], [0.396, 1.028, 22.057], [7.32, 10.295, 17.708], [0.482, 3.705, 19.664], [0.395, 7.638, 23.517], [9.095, 7.433, 19.363], [0.396, 4.837, 23.575], [9.376, 2.272, 19.481], [0.37, 6.285, 19.854], [6.366, 4.025, 18.463], [5.646, 5.16, 21.753], [7.398, 7.644, 23.512], [5.641, 2.439, 21.574], [2.147, 5.157, 21.761], [2.164, 2.586, 19.394], [7.396, 6.277, 22.039], [5.131, 6.336, 17.465], [3.897, 4.841, 23.575], [7.389, 6.403, 19.921], [2.145, 8.935, 23.149], [9.262, 3.581, 17.883], [7.491, 3.576, 16.933], [0.391, 2.394, 23.531], [3.771, 3.826, 19.473], [5.907, 0.62, 18.748], [0.557, 8.807, 16.454], [5.648, 7.69, 21.56], [3.545, 3.101, 15.185], [7.182, 1.677, 16.515], [7.61, 8.524, 18.536], [3.874, 6.881, 19.885], [9.472, 6.463, 17.601], [3.899, 7.644, 23.512], [4.182, 0.198, 16.076], [3.994, 0.2, 18.123], [2.145, 10.412, 21.765], [7.476, 1.952, 19.975], [0.13, 8.768, 19.248], [3.896, 6.276, 22.04], [0.436, 4.991, 18.067], [4.552, 2.298, 17.573], [1.782, 2.092, 15.798], [5.877, 4.056, 15.769], [5.751, 8.0, 15.18], [0.564, 1.576, 12.466], [0.371, 2.808, 14.129], [2.066, 6.341, 17.798], [6.546, 0.782, 11.418], [3.692, 6.132, 14.804], [8.822, 1.164, 14.856], [2.803, 6.903, 13.136], [-0.092, 1.021, 16.217], [0.609, 7.721, 13.618], [10.052, 7.24, 15.573], [3.62, 8.021, 16.324], [5.899, 5.818, 14.357], [3.982, 4.488, 17.358], [5.094, 8.927, 18.03], [1.873, 3.638, 17.462], [9.767, 5.1, 13.361]]}, "run_times": ["melt and quench of 2 cells with the learned potential PET-MAD, 64 runs (164 atoms): 2,063 to 4,478 s each on 4 vCPUs (AMD EPYC, Intel Xeon).", "r²SCAN relaxation, 128 runs (164 atoms): 134 to 1,118 s each on 16 vCPUs (AMD EPYC, Intel Xeon).", "HSE06 single point, 4 runs (164 atoms): 460 to 933 s each on 16 vCPUs (AMD EPYC, Intel Xeon)."]}